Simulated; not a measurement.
{"formula": "BaSeF", "space_group": "C2/m", "property": "surface energy and band edges", "of": {"face": "(1 1 0)", "termination": "Ba, with F at 0.13 Å beneath it as cut"}, "method": {"name": "r²SCAN+rVV10 on a slab, with HSE06 for the band edges that are marked so", "program": "dft", "known_error": "In our tests on ten faces, ionisation energies were on average 0.4 eV off in HSE06 and 0.8 in r²SCAN, and up to 1.1 and 1.7 too low (MgO), and seven faces' affinities 0.3 and 0.4 eV off on average, and up to 0.9 and 1.2; the surface energy is untested."}, "notes": ["The band edges are the crystal's own, and leave out the face's states in the gap.", "The cut breaks 12.2 Ba–Se (3.41 to 3.42 Å) and 6.1 Ba–F (2.67 Å) bonds per nm², for the two new faces together.", "The slab is bare and stoichiometric. A learned potential (PET-OMat) chose its cut and starting positions, from which r²SCAN+rVV10 relaxed it, with its middle held. A reconstruction may have been missed.", "The remaining notes are on the crystal's structure and ground state.", "The gap in r²SCAN+rVV10 is typically 20 to 30% too narrow, by our tests."], "caution": "Some of these results are doubtful; see the notes after them.", "structure": {"cell": {"a": 6.273, "b": 6.371, "c": 7.453, "beta": 103.78}, "sites": [["Ba", "4i", 0.2073, 0, 0.8008], ["Se", "4i", 0.348, 0, 0.3702], ["F", "4g", 0, 0.238, 0]], "relaxed_in": "r²SCAN+rVV10", "starting_structure": "a calculated one, made by putting other elements into a structure from the Materials Project or the Crystallography Open Database and relaxing it with the learned potential PET-OMat", "slab": {"atoms": 36, "thickness_A": 26.4, "surface_cell": {"a": 4.47, "b": 7.45, "gamma": 99.6}}}, "values": {"surface_energy_J_per_m2": 0.56, "ionisation_energy_eV": 4.02, "electron_affinity_eV": 1.87, "ionisation_energy_hse06_eV": 4.38, "electron_affinity_hse06_eV": 1.44, "gap_at_face_eV": 1.98, "filled_surface_states_above_valence_top_eV": 0.18, "tensile_surface_stress_averaged_over_directions_N_per_m": 0.3, "outer_atoms_move_out_from_slab_middle_A": {"Ba": -0.23}}, "ground_state": {"method": "r²SCAN+rVV10", "program": "dft", "energy_above_hull_meV_per_atom": 0, "magnetic_order": "none"}, "notes_on_the_results": {"notes": ["Relaxing moves Se atoms by up to 1.1 Å, so the values are of a face that has rearranged, and may no longer end as it was cut."]}, "run_times": {"this_property": ["The learned potential PET-OMat, first guess at the structure, which DFT may not use (6 atoms): 11 s on 4 vCPUs (Intel Xeon).", "The learned potential PET-OMat, screening and relaxations of candidate slabs, 3 runs (at most 128 atoms): from 49 s (1 face) to 3.6 min (13 faces) on 16 vCPUs (AMD EPYC), summing to 5.3 min.", "r²SCAN+rVV10 relaxation in a fixed cell, 3 runs (cell with vacuum): from 76 s (24 atoms, 12 k-points, 12 steps) to 91 s (30 atoms, 6 k-points, 6 steps) on 4 vCPUs (Intel Xeon), summing to 4.3 min.", "r²SCAN+rVV10 single point, 6 runs: from 4 s (6 atoms, 105 k-points) to 1.9 min (30 atoms, 12 k-points, cell with vacuum) on 4 vCPUs, summing to 3.5 min.", "r²SCAN+rVV10 relaxation in a fixed cell, 3 runs (cell with vacuum): from 17 s (36 atoms, 12 k-points, 2 steps) to 27 s (42 atoms, 8 k-points, 4 steps) on 16 vCPUs (AMD EPYC), summing to 68 s.", "r²SCAN+rVV10 single point, 4 runs (cell with vacuum): from 14 s (30 atoms, 6 k-points) to 30 s (42 atoms, 15 k-points) on 16 vCPUs (AMD EPYC), summing to 88 s.", "r²SCAN+rVV10 single point, 2 runs (cell with vacuum): 23 s (24 atoms, 6 k-points) and 31 s (30 atoms, 4 k-points) on 4 vCPUs (Intel Xeon).", "r²SCAN+rVV10 single point with band energies, 3 runs (cell with vacuum): from 43 s (42 atoms, 12 k-points, bands at 16 k-points) to 60 s (36 atoms, 15 k-points, bands at 35 k-points) on 16 vCPUs (AMD EPYC), summing to 2.6 min.", "r²SCAN+rVV10 single point with band energies, 2 runs (6 atoms, bands at 1 k-point): 6 s (48 k-points) and 7 s (75 k-points) on 4 vCPUs (AMD EPYC).", "HSE06 single point with band energies (6 atoms, 75 k-points, bands at 3 k-points): 13 s on 16 vCPUs (AMD EPYC).", "HSE06 single point, 3 runs (cell with vacuum): from 30 s (24 atoms, 6 k-points) to 42 s (30 atoms, 6 k-points) on 16 vCPUs (AMD EPYC), summing to 1.9 min.", "Together these used 4.0 vCPU-hours.", "These runs were for 3 cuts of its faces together."]}}